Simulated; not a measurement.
{"formula": "InGaAlSb3", "space_group": "Imm2", "property": "point defect", "of": {"defect": "Mg on In's site"}, "method": {"name": "DD-RSH-CAM supercell at one k-point, with the atoms held where r²SCAN+rVV10 left them after a search in PBEsol, and corrected for its size", "program": "VASP 6.6.1, with our DFT code for the band gap and the permittivities, and pydefect 0.10.1 for the correction", "known_error": "Four deep acceptors' levels were 0.4 to 1.2 eV deeper than measured."}, "notes": ["Charges from +1 to −1 were calculated, in a supercell of 54 atoms whose images lie 13.3 Å apart. There, at one mean-value k-point, away from Γ, VASP relaxed eight defect structures with PBEsol, and then, with r²SCAN+rVV10, the best at each charge that the defect held. A relaxation stops, often at its first step in the second functional, once it is predicted to gain under 4 meV more in the first or 8 meV in the second, and that gain is counted. One that runs out of steps may have up to 50 meV left. The size correction (after Kumagai and Oba) uses a static permittivity of 14.6 to 14.9 by axis.", "Only the nearest neighbours are listed, so longer bonds may be left out.", "A shallow level's depth isn't the hybrid's own, since the model takes its mass and permittivity from the study in r²SCAN.", "The remaining notes are on the crystal's structure and ground state.", "Without spin–orbit coupling, a narrow gap in r²SCAN+rVV10 of a compound of Sb, Te, Hg or Tl can be too wide as well as too narrow.", "With spin–orbit coupling a gap in r²SCAN+rVV10 is usually too narrow, so it needn't be nearer the real one than the gap without."], "caution": "Some of these results are doubtful; see the notes after them.", "values": {"host_band_gap_eV": 1.04, "stable_charges": [0, -1], "transition_levels": [{"charges": "0/-1", "above_valence_band_eV": 0.02, "below_conduction_band_eV": 1.02, "kind": "shallow acceptor"}]}, "structure": {"cell": {"a": 4.417, "b": 4.424, "c": 18.834}, "sites": [["In", "2a", 0, 0, 0], ["Ga", "2a", 0, 0, 0.3305], ["Al", "2a", 0, 0, 0.6705], ["Sb", "2b", 0, 0.5, 0.2509], ["Sb", "2b", 0, 0.5, 0.5911], ["Sb", "2b", 0, 0.5, 0.9095]], "relaxed_in": "r²SCAN+rVV10", "starting_structure": "a calculated one from the Materials Project"}, "ground_state": {"method": "r²SCAN+rVV10", "program": "our DFT code", "energy_above_hull_meV_per_atom": 13, "magnetic_order": "none"}, "notes_on_the_results": {"notes": ["VASP then ran DD-RSH-CAM on two of the defect's structures and on the perfect cell, with the atoms held. Those are the states that were stable in r²SCAN or might become so, and the hybrid hasn't tested any other charge. The valence-band top is the perfect cell's highest level, moved by r²SCAN's step from its k-point to the true top, and the gap of 1.0 eV is DD-RSH-CAM's by our DFT code. These values leave out spin–orbit coupling, which narrows the ground state's gap by 0.20 eV. DD-RSH-CAM's share of exact exchange falls from 100% at short range to 8% at long range, which is the inverse of the crystal's electronic permittivity, and is half way between at 0.4 Å.", "As the Fermi level rises through the gap, the defect's charge goes from 0 to −1. (0/−1) is shallow: no deeper state of its hole was found, and a hydrogen-like model with a calculated band mass of 0.34 free-electron masses binds it by roughly 0.021 eV. No positive state was found to be stable in the gap.", "Counting from the valence-band top, the study from r²SCAN+rVV10's energies, in HSE06's gap of 0.9 eV, has (0/−1) shallow, about 0.021 eV from the valence-band top by a hydrogen-like model.", "At a charge of −1, it has 4 Sb at 2.74 Å, where In had 4 Sb at 2.79 Å.", "In DD-RSH-CAM some of the charge is in a band at a charge of 0, so that state is left out.", "These further numbers aren't settled. A state at a charge of 0 isn't counted, since some of the charge is in a band. If it is counted, then by DD-RSH-CAM's own states, at 0 and −1, (0/−1) lies 0.11 eV above the valence-band top. The energy of so spread a hole depends on the cell. At its one k-point, the perfect crystal's highest filled level lies 0.17 eV below the valence-band top, and the hole gains up to 0.12 eV by exchange with itself."]}, "run_times": {"this_property": ["Our DFT code, r²SCAN DFPT permittivity and Born charges with their ground state (6 atoms, 200 k-points, further k-points of its own for the field's response): 41 s on 16 vCPUs (AMD EPYC).", "Our DFT code, RPA@r²SCAN dielectric matrix at one q-point with its ground state (6 atoms, 9 k-points, 768 empty bands, 150 eV screening cutoff): 25 s on 16 vCPUs (AMD EPYC).", "Our DFT code, DD-RSH-CAM single point (6 atoms, 72 k-points): 41 s on 16 vCPUs (AMD EPYC).", "Our DFT code, DD-RSH-CAM's screened stand-in single point with band energies (6 atoms, 72 k-points, bands at 2 k-points): 75 s on 16 vCPUs (AMD EPYC).", "Our DFT code, r²SCAN single point, 2 runs (6 atoms): 11 s (48 k-points) and 31 s (200 k-points) on 4 vCPUs (AMD EPYC).", "Our DFT code, r²SCAN single point with band energies, 2 runs (6 atoms, 147 k-points): 13 s (bands at 4 k-points) and 29 s (bands at 110 k-points) on 4 vCPUs (AMD EPYC).", "Our DFT code, HSE06 single point with band energies (6 atoms, 72 k-points, bands at 2 k-points): 49 s on 16 vCPUs (AMD EPYC).", "Our DFT code, r²SCAN single point with band energies (6 atoms, 147 k-points, bands at 4 k-points): 10 s on 4 vCPUs (AMD EPYC).", "Our DFT code, r²SCAN DFPT Γ-point phonons, permittivity and Born charges with their ground state (6 atoms, 200 k-points, further k-points of its own for the field's response): 73 s on 16 vCPUs (AMD EPYC).", "pydefect, finite-size charge corrections, 8 runs: 2 to 3 s each on 4 vCPUs, summing to 18 s.", "Its runs, timed or not, include those on the perfect crystal, and the semilocal search for the defect's structures."]}}